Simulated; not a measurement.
{"formula": "HgSe", "space_group": "F-43m", "property": "the elastic constants, and the bulk, shear and Young's moduli", "method": {"name": "small strains, starting from the crystal as relaxed in BLYP", "program": "our DFT code", "run_in": "BLYP", "as_run": ["Our DFT code strained the relaxed crystal, in BLYP."], "in_general": "The cell is strained slightly along each independent direction, its atoms are relaxed, and the elastic constants are read from the stresses, in the ground state's own method and magnetic order. The moduli are Hill's means for a dense polycrystal at 0 K. They say how a perfect crystal gives at first, and nothing of when it yields or breaks. Our DFT code, VASP or ABINIT gives the forces and stresses, and our own scripts fit the constants to them. Outside our DFT code they also relax the atoms, and they correct VASP's stress for its cutoff."}, "notes": ["Our DFT code strained the relaxed crystal, in BLYP."], "values": {"bulk_modulus_in_GPa": 34, "shear_modulus_in_GPa": 13, "Young's_modulus_in_GPa": 35}, "structure": {"cell": {"a": 6.417}, "sites": [["Hg", "4a", 0, 0, 0], ["Se", "4c", 0.25, 0.25, 0.25]], "relaxed_in": "BLYP", "starting_structure": "a measured one from the Crystallography Open Database"}, "notes_on_the_results": {"notes": ["Elastic constants in GPa (atoms relaxed under strains of about 2%): C₁₁ = 43.5, C₁₂ = 29.2, C₄₄ = 19.6.", "A polycrystal, by Hill's mean: bulk modulus 34.0 GPa, shear modulus 13.1 GPa, Young's modulus 34.8 GPa, Poisson's ratio 0.33."]}, "run_times": {"this_calculation": ["Our DFT code, BLYP relaxation in a fixed cell for the elastic constants, 2 runs (2 atoms, 18×18×18 k-mesh, 3 steps): 20 to 34 s each on 16 vCPUs (Intel Xeon)."]}}